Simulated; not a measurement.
{"formula": "C17H15BrO", "space_group": "C2", "property": "relaxed structure and formation energy", "method": {"name": "r²SCAN+rVV10", "program": "dft", "known_error": "On molecular and organic crystals with hydrogen in our tests, none with a Hubbard U, it put 14 formation energies 0.1 eV per atom below their measured enthalpies, and made volumes 5% too small, on average. Its competing phases and elements may have used any of our builds. Put on one zero, their energies agreed within 0.13 meV per atom in nine of ten, but about one magnetic run in fifty ended in another state."}, "notes": ["The hull is built from a list of measured and predicted phases of these elements, in the same method. Most of those were relaxed by a learned potential and then loosely by DFT, which in a few left the potential's cell as it was.", "The formation energy leaves out zero-point energy, which matters with so much hydrogen.", "The cohesive energy is relative to free atoms, and not to free molecules.", "An organic compound can lie far above the hull and still keep, since its bonds change only over high barriers.", "The groups are judged by their atoms' distances, and leave out bonds to metals.", "A label such as C1 counts that element's sites, in the structure's order.", "The formation energy is relative to graphite, H₂ molecules, O₂ molecules and solid Br₂.", "Our list of phases has no other structure of this formula, so none was compared.", "In a crystal of molecules, the gap in r²SCAN+rVV10 was typically 35 to 45% narrower than by G₀W₀ in our tests."], "values": {"formation_energy_eV_per_atom": -0.042, "energy_above_hull_meV_per_atom": 193, "cohesive_energy_eV_per_atom": 5.05, "band_gap_eV": 3.84, "gap_is_direct": false, "least_direct_gap_eV": 3.9, "density_g_per_cm3": 1.58, "volume_Å3_per_atom": 9.72, "magnetic_order": "none", "covalent_groups_of_non_metals_per_formula_unit": {"C17H15BrO": 1}, "dimensions_of_bonding": 0, "is_polar": true, "nearest_neighbours_Å": {"C–H": 1.08, "C–O": 1.2, "C–C": 1.39, "C–Br": 1.9}, "neighbours": {"C1": "2 H at 1.09 Å (108° apart) and 2 C at 1.51 and 1.56 Å (C–C–C 88°)", "C2": "1 H at 1.09 Å and 3 C (1 at 1.50, 1 at 1.56 and 1 at 1.59 Å)", "C3": "3 H at 1.09 Å and 1 C at 1.54 Å", "C4": "1 O at 1.20 Å and 2 C at 1.51 and 1.53 Å", "C5": "4 C at 1.50 to 1.59 Å", "C6, C8, C9, C11, C13, C14, C15, C16 and C17": "1 H at 1.08 to 1.09 Å and 2 C at 1.39 to 1.40 Å (C–C–C 119 to 121°)", "C7 and C10": "3 C at 1.40 to 1.50 Å", "C12": "2 C at 1.39 Å (122° apart) and 1 Br at 1.90 Å", "H1, H2, H3, H4, H5, H6, H7, H8, H9, H10, H11, H12, H13, H14 and H15": "1 C at 1.08 to 1.09 Å", "O": "1 C at 1.20 Å", "Br": "1 C at 1.90 Å"}, "lowest_mixture_of_other_formulas": [{"formula": "CH4", "space_group": "I-43m", "share_of_atoms": 0.441, "formation_energy_eV_per_atom": -0.258, "structure_is_from": "the Materials Project"}, {"formula": "C", "share_of_atoms": 0.412}, {"formula": "(H3O)Br", "space_group": "R3m", "share_of_atoms": 0.147, "formation_energy_eV_per_atom": -0.827, "structure_is_from": "the Materials Project"}], "energy_above_that_mixture_meV_per_atom": 193}, "structure": {"cell": {"a": 18.609, "b": 5.952, "c": 11.969, "beta": 94.5}, "sites": [["C", "4c", 0.0073, 0, 0.1642], ["C", "4c", 0.0546, 0.7824, 0.1721], ["C", "4c", 0.0536, 0.7886, 0.3852], ["C", "4c", 0.0609, 0.1044, 0.2505], ["C", "4c", 0.0931, 0.8766, 0.2858], ["C", "4c", 0.0958, 0.5528, 0.014], ["C", "4c", 0.1, 0.753, 0.0751], ["C", "4c", 0.1351, 0.5224, 0.921], ["C", "4c", 0.146, 0.9216, 0.0415], ["C", "4c", 0.1728, 0.8601, 0.3128], ["C", "4c", 0.1804, 0.6921, 0.8882], ["C", "4c", 0.18, 0.3294, 0.6305], ["C", "4c", 0.1861, 0.8912, 0.9494], ["C", "4c", 0.2094, 0.0319, 0.3733], ["C", "4c", 0.2111, 0.6696, 0.2843], ["C", "4c", 0.2168, 0.518, 0.5979], ["C", "4c", 0.2152, 0.1534, 0.6876], ["H", "4c", 0.0003, 0.0864, 0.0838], ["H", "4c", -0.0049, 0.8015, 0.369], ["H", "4c", 0.0244, 0.6295, 0.1851], ["H", "4c", 0.0457, 0.9751, 0.8045], ["H", "4c", 0.0674, 0.6124, 0.3991], ["H", "4c", 0.0612, 0.4199, 0.0407], ["H", "4c", 0.0698, 0.8851, 0.4605], ["H", "4c", 0.1308, 0.3658, 0.8746], ["H", "4c", 0.1515, 0.0785, 0.0878], ["H", "4c", 0.1802, 0.1792, 0.3975], ["H", "4c", 0.1831, 0.5323, 0.2403], ["H", "4c", 0.1889, 0.6526, 0.5514], ["H", "4c", 0.1854, 0.0062, 0.7105], ["H", "4c", 0.2119, 0.6666, 0.8168], ["H", "4c", 0.2221, 0.0234, 0.9261], ["O", "4c", 0.0776, 0.2956, 0.273], ["Br", "4c", 0.0783, 0.3125, 0.5996]], "relaxed_in": "r²SCAN+rVV10", "before_relaxation": {"source": "a measured one from the Crystallography Open Database", "space_group": "C2", "cell": {"a": 18.97, "b": 6.103, "c": 12.078, "beta": 95.16}, "sites": [["C", "4c", 0.0102, 0, 0.1663], ["C", "4c", 0.0579, 0.7873, 0.1754], ["C", "4c", 0.0588, 0.789, 0.3879], ["C", "4c", 0.0629, 0.1008, 0.2537], ["C", "4c", 0.0957, 0.8822, 0.2883], ["C", "4c", 0.0971, 0.5647, 0.0182], ["C", "4c", 0.1016, 0.7593, 0.078], ["C", "4c", 0.1338, 0.537, 0.9244], ["C", "4c", 0.1463, 0.921, 0.0442], ["C", "4c", 0.1749, 0.8642, 0.314], ["C", "4c", 0.1777, 0.697, 0.893], ["C", "4c", 0.1809, 0.332, 0.6324], ["C", "4c", 0.1847, 0.892, 0.9522], ["C", "4c", 0.2112, 0.0299, 0.3703], ["C", "4c", 0.2114, 0.6734, 0.289], ["C", "4c", 0.2148, 0.5154, 0.6032], ["C", "4c", 0.2173, 0.1574, 0.6865], ["H", "4c", 0.0082, 0.0737, 0.093], ["H", "4c", 0.0089, 0.8336, 0.3812], ["H", "4c", 0.0295, 0.6531, 0.1884], ["H", "4c", 0.0378, 0.9795, 0.8091], ["H", "4c", 0.0618, 0.6287, 0.3878], ["H", "4c", 0.0686, 0.4486, 0.0417], ["H", "4c", 0.0822, 0.846, 0.4576], ["H", "4c", 0.1282, 0.4062, 0.8822], ["H", "4c", 0.1509, 0.0548, 0.0846], ["H", "4c", 0.1864, 0.156, 0.3918], ["H", "4c", 0.186, 0.5537, 0.2545], ["H", "4c", 0.1894, 0.6318, 0.5658], ["H", "4c", 0.1926, 0.0295, 0.7059], ["H", "4c", 0.2037, 0.6753, 0.8303], ["H", "4c", 0.2152, 0.0047, 0.9303], ["O", "4c", 0.0771, 0.2903, 0.2775], ["Br", "4c", 0.0804, 0.3176, 0.6035]]}}, "measured": ["Measured at 173 K: a = 18.970 Å, b = 6.103 Å, c = 12.078 Å and β = 95.16° (Ovalles et al., Organic letters, 2011; COD 1502345). The relaxed volume is 5.1% smaller. In the measured cell, the relaxed fractional coordinates put every atom but H within 0.11 Å of its measured place, and every H within 0.36 Å. A measured place of H is often rough, above all where it was found with X-rays, which hardly see H and put it too near the atom that it is bonded to."], "notes_on_the_results": {"notes": ["DFT reaches this structure both by itself and after a learned potential has taken the relaxation's first steps. No distortion of lower symmetry was looked for, except any that an order of spins or orbitals brings, so the crystal may be unstable against one.", "Its volume ends 5% smaller than in the measured structure from which it began. The calculation leaves out thermal and zero-point expansion.", "The strongest bonds, judged by their lengths, form separate C₁₇H₁₅OBr groups, and the shortest contact between those is H–H at 2.01 Å. Between atoms other than H it is C–O at 3.16 Å.", "No moments survive from a start with parallel spins.", "The band gap is indirect, from Γ to the zone-boundary point k = (0.5, 0.5, 0). The least direct gap lies at the zone-boundary point k = (0, 0, 0.5). Here k is in the reciprocal axes of the conventional cell."]}, "run_times": {"relaxation_and_ground_state": ["The learned potential PET-MAD, first guess at the structure, which DFT may not use (68 atoms): 56 s on 4 vCPUs (AMD EPYC).", "r²SCAN+rVV10 single point, 2 runs (68 atoms, 16 k-points, spin-polarised): 11 to 14 s each on 16 vCPUs (AMD EPYC).", "r²SCAN+rVV10 relaxation, 4 runs (68 atoms): from 21 s (12 k-points, 11 steps) to 68 s (80 k-points, 2 steps) on 16 vCPUs, summing to 2.5 min.", "r²SCAN+rVV10 single point with band energies, 2 runs (68 atoms, 16 k-points): 22 s (bands at 45 k-points) and 34 s (bands at 52 k-points) on 16 vCPUs (AMD EPYC).", "Together these used 65 vCPU-minutes."]}}